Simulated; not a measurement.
{"formula": "SrAu10Sn", "space_group": "Pmmm", "property": "Mössbauer parameters", "of": {"nucleus": "197Au"}, "method": {"name": "r²SCAN", "program": "dft", "known_error": "Those of linear gold(I) were 11 to 38% too small, and those of square-planar gold(III) up to 1.9 mm/s off, most of all where the measured one is near zero."}, "notes": ["Spin–orbit coupling is left out, which can move the gradients at and beside Au and Sn. In our tests it moved some heavy elements' by next to nothing, and Bi's in Bi₂Se₃ by over half.", "Where the asymmetry is near 1, the signs and Vzz's axis say little."], "structure": {"cell": {"a": 4.64, "b": 5.63, "c": 9.643}, "sites": [["Sr", "1a", 0, 0, 0], ["Au", "1d", 0.5, 0, 0.5], ["Au", "1f", 0.5, 0.5, 0], ["Au", "2q", 0, 0, 0.3405], ["Au", "2r", 0, 0.5, 0.185], ["Au", "4v", 0.5, 0.2445, 0.2441], ["Sn", "1g", 0, 0.5, 0.5]], "relaxed_in": "r²SCAN", "starting_structure": "a calculated one from the Alexandria database"}, "values": {"sites": {"Au1": {"isomer_shift_mm_per_s": null, "quadrupole_splitting_mm_per_s": 2.57, "Vzz_1e21_V_per_m2": 22.5, "asymmetry": 0.7, "Vzz_axis": "along b"}, "Au2": {"isomer_shift_mm_per_s": null, "quadrupole_splitting_mm_per_s": -2.88, "Vzz_1e21_V_per_m2": -25.8, "asymmetry": 0.58, "Vzz_axis": "along c"}, "Au3": {"isomer_shift_mm_per_s": null, "quadrupole_splitting_mm_per_s": -2.35, "Vzz_1e21_V_per_m2": -22.0, "asymmetry": 0.16, "Vzz_axis": "along a"}, "Au4": {"isomer_shift_mm_per_s": null, "quadrupole_splitting_mm_per_s": -2.54, "Vzz_1e21_V_per_m2": -23.7, "asymmetry": 0.25, "Vzz_axis": "along a"}, "Au5": {"isomer_shift_mm_per_s": null, "quadrupole_splitting_mm_per_s": 2.81, "Vzz_1e21_V_per_m2": 23.9, "asymmetry": 0.84, "Vzz_axis": "at 61° to its shortest bond (to Au)"}}}, "ground_state": {"method": "r²SCAN", "program": "dft", "energy_above_hull_meV_per_atom": 60, "magnetic_order": "none"}, "notes_on_the_results": {"notes": ["The parameters are for atoms at rest. Velocities are for the γ ray of 77.3 keV. The splitting has the sign of eQVzz, for the ground level's tabulated quadrupole moment Q of +547 mb (Stone, IAEA, INDC(NDS)-0833, 2021). A site's number counts its element's sites in the structure's order.", "At Au1 the isomer shift comes out as +0.45 mm/s.", "At Au2 the isomer shift comes out as +1.02 mm/s.", "At Au3 the isomer shift comes out as +0.82 mm/s.", "At Au4 the isomer shift comes out as +1.48 mm/s.", "At Au5 the isomer shift comes out as +0.84 mm/s.", "By Löwdin's projections in the DFT code, Au2's d orbitals hold 9.74 electrons, and dxy + dx²−y² − (dxz + dyz)/2 − dz² is +0.04, with z along the axis of Vzz; Au4's d orbitals hold 9.73 electrons, and dxy + dx²−y² − (dxz + dyz)/2 − dz² is +0.02, with z along the axis of Vzz; Au5's d orbitals hold 9.74 electrons, and dxy + dx²−y² − (dxz + dyz)/2 − dz² is −0.04, with z along the axis of Vzz. These counts move charge from anions to cations, so they compare only between sites with like neighbours, and to about 0.03 electron. A positive imbalance makes Vzz more positive, but uneven p orbitals, which aren't counted, often outweigh it.", "The isomer shift is against a source in Pt, from the density at the nucleus by a straight line that is fitted to the measured shifts of 12 sites. It misses those by nearly a fifth of their range, so the shift isn't given as a value."]}, "run_times": {"this_property": ["r²SCAN single point with electric field gradients (12 atoms, 770 k-points): 94 s on 4 vCPUs (Intel Xeon).", "r²SCAN single point with electric field gradients on a coarser k-mesh as a check (12 atoms, 378 k-points): 76 s on 4 vCPUs (Intel Xeon).", "r²SCAN single point (12 atoms, 378 k-points): 10 s on 16 vCPUs (AMD EPYC).", "Together these used 14 vCPU-minutes."]}}